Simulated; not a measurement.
{"formula": "SrCa7Mn6Ti2O23", "space_group": "P1", "property": "relaxed structure and formation energy", "method": {"name": "r²SCAN+U (U = 1.7 eV on Mn and 1.4 eV on Ti)", "program": "dft", "known_error": "On oxides and halides with a U in our tests, it missed measured formation enthalpies by 0.03 eV per atom and volumes by 1% on average. Its competing phases and elements may have used any of our builds. Put on one zero, their energies agreed within 0.13 meV per atom in nine of ten, but about one magnetic run in fifty ended in another state."}, "notes": ["A learned potential took the relaxation's first steps, and DFT finished it. No distortion of lower symmetry was looked for, except any that an order of spins or orbitals brings, so the crystal may be unstable against one.", "The hull is built from a list of measured and predicted phases of these elements, in the same method. Most of those were relaxed by a learned potential and then loosely by DFT, which in a few left the potential's cell as it was.", "The energies of the metals with a U, and of O₂, F₂ and Cl₂, each have a shift that is fitted to measured formation enthalpies.", "The states at the Fermi level are averaged over about 0.1 eV.", "A label such as Ca1 counts that element's sites, in the structure's order.", "The formation energy is relative to fcc Sr (ferromagnetic in r²SCAN, unlike the real metal; the moments lower that metal by about 8 meV per Sr atom), fcc Ca, Mn's fitted energy, Ti's fitted energy and O₂'s fitted energy.", "r²SCAN+U can choose the wrong magnetic order, or give one to a crystal that really has none."], "caution": "Some of these results are doubtful; see the notes after them.", "values": {"formation_energy_eV_per_atom": -2.771, "energy_above_hull_meV_per_atom": 41, "band_gap_eV": 0.0, "states_at_fermi_level_per_eV_per_atom": 0.07, "unenhanced_sommerfeld_coefficient_mJ_per_K2_per_mol_of_atoms": 0.17, "density_g_per_cm3": 4.45, "volume_Å3_per_atom": 11.1, "magnetic_order": "ferromagnetic", "kind_of_order_is_decided_in_this_method": false, "net_moment_μB_per_formula_unit": 20.0, "dimensions_of_bonding": 3, "is_polar": true, "nearest_neighbours_Å": {"Ti–O": 1.75, "Mn–O": 1.88, "Ca–O": 2.31, "Sr–O": 2.44}, "neighbours": {"Sr": "11 O at 2.44 to 3.11 Å", "Ca1 and Ca2": "11 O at 2.32 to 3.10 Å [more O from 3.09 Å]", "Ca3": "10 O (8 at 2.32 to 2.63 and 2 at 2.99 to 3.03 Å) [1 more O at 3.19 Å]", "Ca4": "8 O at 2.31 to 2.75 Å [1 more O at 2.98 Å]", "Ca5": "10 O (8 at 2.34 to 2.61 and 2 at 2.95 to 3.12 Å) and 2 Mn at 3.07 and 3.11 Å [2 more O at 3.26 to 3.28 Å]", "Ca6": "10 O at 2.33 to 3.00 Å [2 more O at 3.35 to 3.43 Å]", "Ca7": "8 O at 2.32 to 2.64 Å [1 more O at 3.02 Å]", "Mn1, Mn3, Mn4, Mn5 and Mn6": "6 O at 1.88 to 1.96 Å [MnO₆ octahedron, angles 88 to 94°]", "Mn2": "5 O at 1.90 to 1.98 Å [MnO₅ square pyramid]", "Ti1": "6 O (3 at 1.93, 1 at 1.98 and 2 at 1.99 Å) [TiO₆ octahedron, angles 84 to 98°]", "Ti2": "5 O at 1.75 to 1.97 Å [TiO₅ square pyramid]", "O1 and O4": "1 Mn at 1.88 to 1.92 Å, 1 Ti at 1.93 to 1.97 Å (Mn–O–Ti 159 to 163°), 1 Sr at 2.45 to 2.71 Å and 2 Ca at 2.44 to 2.69 Å", "O2": "2 Mn at 1.91 and 1.92 Å (163° apart), 1 Sr at 2.44 Å and 3 Ca (1 at 2.52, 1 at 2.55 and 1 at 2.94 Å)", "O3 and O18": "2 Mn at 1.91 to 1.95 Å (158 to 161° apart), 2 Ca at 2.31 to 2.57 Å and 1 Sr at 2.64 to 2.70 Å", "O5, O13, O21 and O22": "2 Mn at 1.90 to 1.94 Å (151 to 161° apart) and 3 Ca at 2.32 to 2.67 Å", "O6": "1 Ti at 1.93 Å, 1 Mn at 1.94 Å (Ti–O–Mn 161°) and 4 Ca (2 at 2.38 to 2.53 and 2 at 2.95 to 3.00 Å)", "O7": "2 Ti at 1.90 and 1.98 Å (141° apart) and 3 Ca (1 at 2.35, 1 at 2.51 and 1 at 2.98 Å)", "O8": "2 Ti at 1.93 and 1.99 Å (168° apart), 3 Ca (1 at 2.55, 1 at 2.63 and 1 at 2.80 Å) and 1 Sr at 3.01 Å", "O9": "2 Mn at 1.93 and 1.95 Å (160° apart), 3 Ca (1 at 2.42, 1 at 2.60 and 1 at 2.75 Å) and 1 Sr at 3.11 Å", "O10": "1 Mn at 1.88 Å, 1 Ti at 1.99 Å (Mn–O–Ti 157°), 2 Ca at 2.36 and 2.53 Å and 1 Sr at 2.81 Å", "O11": "1 Ti at 1.75 Å, 1 Mn at 1.98 Å (Ti–O–Mn 148°) and 3 Ca (1 at 2.33, 1 at 2.54 and 1 at 3.12 Å)", "O12": "2 Mn at 1.90 and 1.95 Å (151° apart) and 3 Ca (1 at 2.32, 1 at 2.50 and 1 at 2.89 Å)", "O14 and O15": "1 Mn at 1.90 to 1.93 Å, 1 Ti at 1.92 to 1.93 Å (Mn–O–Ti 149 to 159°) and 3 Ca at 2.37 to 2.82 Å", "O16 and O20": "2 Mn at 1.92 to 1.96 Å (157 to 162° apart) and 4 Ca (2 at 2.33 to 2.41 and 2 at 2.74 to 3.00 Å)", "O17": "2 Mn at 1.93 Å (159° apart), 2 Ca at 2.31 and 2.59 Å and 1 Sr at 2.67 Å", "O19": "2 Mn at 1.93 Å (163° apart), 3 Ca (1 at 2.34, 1 at 2.40 and 1 at 2.71 Å) and 1 Sr at 2.91 Å", "O23": "2 Mn at 1.93 and 1.94 Å (155° apart), 3 Ca (1 at 2.32, 1 at 2.98 and 1 at 2.99 Å) and 1 Sr at 2.50 Å"}, "shortest_distances_of_other_pairs_Å": {"Ca–Mn": 3.03, "Ca–Ti": 3.16, "Sr–Mn": 3.18, "Sr–Ti": 3.38, "Ca–Ca": 3.47, "Mn–Ti": 3.58, "Sr–Ca": 3.6, "Ti–Ti": 3.67, "Mn–Mn": 3.72}, "lowest_mixture_of_other_formulas": [{"formula": "Ca2MnO4", "space_group": "I4_1/acd", "share_of_atoms": 0.299, "formation_energy_eV_per_atom": -2.784, "structure_is_from": "the Materials Project"}, {"formula": "Ca2Mn3O8", "space_group": "C2/m", "share_of_atoms": 0.222, "formation_energy_eV_per_atom": -2.432, "structure_is_from": "the Materials Project"}, {"formula": "CaMn2O4", "space_group": "Pbcm", "share_of_atoms": 0.179, "formation_energy_eV_per_atom": -2.469}, {"formula": "CaTiO3", "space_group": "Pnma", "share_of_atoms": 0.171, "formation_energy_eV_per_atom": -3.455, "structure_is_from": "the Materials Project"}, {"formula": "Sr3MnTi2O9", "space_group": "P-3m1", "share_of_atoms": 0.128, "formation_energy_eV_per_atom": -3.16, "structure_is_from": "Alexandria"}], "energy_above_that_mixture_meV_per_atom": 41}, "structure": {"cell": {"a": 7.531, "b": 7.554, "c": 7.613, "alpha": 89.93, "beta": 89.92, "gamma": 89.48}, "sites": [["Sr", "1a", 0.0026, 0.0011, 0.0015], ["Ca", "1a", 0.0203, 0.5184, 0.4859], ["Ca", "1a", 0.0238, 0.024, 0.4926], ["Ca", "1a", 0.5033, 0.4879, 0.0075], ["Ca", "1a", 0.5236, 1.0007, 0.002], ["Ca", "1a", 0.5351, 0.0331, 0.4978], ["Ca", "1a", 0.5596, 0.5092, 0.4986], ["Ca", "1a", 0.9913, 0.4773, 0.0048], ["Mn", "1a", 0.2677, 0.259, 0.2506], ["Mn", "1a", 0.2704, 0.7537, 0.2558], ["Mn", "1a", 0.7648, 0.2575, 0.2508], ["Mn", "1a", 0.7644, 0.7579, 0.2474], ["Mn", "1a", 0.7664, 0.2587, 0.7489], ["Mn", "1a", 0.7689, 0.7565, 0.7504], ["Ti", "1a", 0.2667, 0.2608, 0.7523], ["Ti", "1a", 0.2769, 0.7456, 0.7264], ["O", "1a", 0.0137, 0.2311, 0.7752], ["O", "1a", 0.0162, 0.2304, 0.2272], ["O", "1a", 0.0179, 0.7889, 0.2861], ["O", "1a", 0.0186, 0.7905, 0.7145], ["O", "1a", 0.2303, 0.5086, 0.2028], ["O", "1a", 0.2334, 0.2843, 0.5018], ["O", "1a", 0.2343, 0.5139, 0.8147], ["O", "1a", 0.2996, 1.0001, 0.737], ["O", "1a", 0.298, 0.0052, 0.2864], ["O", "1a", 0.3014, 0.2221, 0.0082], ["O", "1a", 0.3079, 0.6905, 0.5054], ["O", "1a", 0.5136, 0.7316, 0.1924], ["O", "1a", 0.5145, 0.2937, 0.2842], ["O", "1a", 0.5184, 0.2943, 0.7215], ["O", "1a", 0.5193, 0.7234, 0.7994], ["O", "1a", 0.7196, 0.7814, 0.4986], ["O", "1a", 0.73, 0.0079, 0.7772], ["O", "1a", 0.7326, 0.0084, 0.2233], ["O", "1a", 0.7398, 0.2854, 0.9996], ["O", "1a", 0.7884, 0.2259, 0.5002], ["O", "1a", 0.7952, 0.5083, 0.2791], ["O", "1a", 0.8045, 0.5081, 0.7132], ["O", "1a", 0.8145, 0.7301, 0.9986]], "relaxed_in": "r²SCAN+U (U = 1.7 eV on Mn and 1.4 eV on Ti)", "before_relaxation": {"source": "a calculated one from the Alexandria database", "space_group": "P1", "cell": {"a": 7.634, "b": 7.661, "c": 7.725, "alpha": 89.87, "beta": 89.9, "gamma": 89.29}, "sites": [["Sr", "1a", 0, 0, 0], ["Ca", "1a", 0.023, 0.521, 0.4877], ["Ca", "1a", 0.0278, 0.0253, 0.4932], ["Ca", "1a", 0.498, 0.4862, 0.0059], ["Ca", "1a", 0.5206, 0.9984, 0.0007], ["Ca", "1a", 0.5354, 0.0354, 0.4988], ["Ca", "1a", 0.5619, 0.51, 0.5002], ["Ca", "1a", 0.9921, 0.4745, 0.0042], ["Mn", "1a", 0.2674, 0.2587, 0.2512], ["Mn", "1a", 0.271, 0.7536, 0.2577], ["Mn", "1a", 0.7644, 0.2577, 0.2508], ["Mn", "1a", 0.7643, 0.7579, 0.247], ["Mn", "1a", 0.7658, 0.2587, 0.7492], ["Mn", "1a", 0.7693, 0.7565, 0.75], ["Ti", "1a", 0.266, 0.2589, 0.7522], ["Ti", "1a", 0.2775, 0.7441, 0.726], ["O", "1a", 0.0144, 0.2311, 0.7782], ["O", "1a", 0.0163, 0.2262, 0.2242], ["O", "1a", 0.0185, 0.7937, 0.2882], ["O", "1a", 0.0199, 0.7919, 0.7118], ["O", "1a", 0.2263, 0.5094, 0.2018], ["O", "1a", 0.2295, 0.2831, 0.5038], ["O", "1a", 0.2331, 0.5142, 0.8137], ["O", "1a", 0.2983, 0.9994, 0.7368], ["O", "1a", 0.302, 0.0048, 0.2895], ["O", "1a", 0.3035, 0.2217, 0.0071], ["O", "1a", 0.3095, 0.6879, 0.5069], ["O", "1a", 0.5127, 0.7294, 0.1871], ["O", "1a", 0.5139, 0.2984, 0.2872], ["O", "1a", 0.516, 0.2944, 0.7194], ["O", "1a", 0.5172, 0.7229, 0.8013], ["O", "1a", 0.7145, 0.7836, 0.4981], ["O", "1a", 0.7284, 0.0079, 0.7818], ["O", "1a", 0.7282, 0.0088, 0.2181], ["O", "1a", 0.7379, 0.2917, 0.9996], ["O", "1a", 0.7888, 0.2194, 0.5004], ["O", "1a", 0.7992, 0.5083, 0.2844], ["O", "1a", 0.8051, 0.5079, 0.708], ["O", "1a", 0.8203, 0.7275, 0.9985]]}}, "notes_on_the_results": {"notes": ["Through its 11 O, Sr shares faces with 5 Ca, 5 Mn and 1 Ti, edges with 1 Mn and 1 Ti, and corners with 11 Ca. Through its 8 to 11 O, each Ca shares faces with 0 to 2 Sr, 0 to 4 Ca, 0 to 5 Mn and 0 to 1 Ti, edges with 0 to 4 Ca, 1 to 6 Mn and 1 to 2 Ti, and corners with 0 to 4 Sr, 5 to 9 Ca, 0 to 1 Mn and 0 to 1 Ti. Through its 5 to 6 O, each Mn shares faces with 0 to 1 Sr and 1 to 6 Ca, edges with 0 to 1 Sr and 1 to 5 Ca, and corners with 0 to 1 Ca, 4 to 6 Mn (Mn–O–Mn 151 to 163°) and 0 to 2 Ti. Through its 6 O, Ti1 shares faces with 1 Sr and 3 Ca, edges with 4 Ca, and corners with 4 Mn and 2 Ti (Ti–O–Ti 141 to 168°). Through its 5 O, Ti2 shares a face with 1 Ca, edges with 1 Sr and 5 Ca, and corners with 1 Ca, 3 Mn and 2 Ti (Ti–O–Ti 141 to 168°).", "No other structure of this formula was found to lie lower.", "The magnetic order is undecided, since the lowest states are too close to rank with confidence.", "Occupations of the d shells' natural orbitals, out of 1 for each spin, with U = 1.7 eV on Mn and 1.4 eV on Ti: Mn1, majority 0.99 × 3, 0.55, 0.48 and minority 0.30, 0.28, 0.14, 0.13, 0.12; Mn2, majority 1.00, 0.99 × 2, 0.94, 0.50 and minority 0.25, 0.14, 0.11, 0.09 × 2; Mn3, majority 1.00, 0.99 × 2, 0.60, 0.55 and minority 0.27, 0.26, 0.13, 0.12 × 2; Mn4, majority 1.00, 0.99 × 2, 0.58, 0.55 and minority 0.27, 0.26, 0.12 × 2, 0.11. Other sites are left out.", "The electrons with a U may settle in several states, and this is the lowest that a search found in this cell.", "Its Fermi level lies about 0.7 eV above a gap of about 0.3 eV, with 1 electron between them for every 39 atoms.", "The crystal comes out as a metal with its U, which suits insulators: a U favours moments, and an order of charges or orbitals that would open a gap can be missed."]}, "run_times": {"relaxation_and_ground_state": ["The learned potential PET-OMat, first guess at the structure, which DFT may not use (39 atoms): 12 s on 4 vCPUs (AMD EPYC).", "r²SCAN+U single point, 71 runs (spin-polarised): from 22 s (39 atoms, 16 k-points, light settings) to 9.6 min (78 atoms, 36 k-points, light settings) on 16 vCPUs, summing to 3.6 h.", "r²SCAN+U search for the lowest filling of the orbitals (39 atoms, 8 k-points, spin-polarised, light settings): 54 s on 16 vCPUs (Intel Xeon).", "r²SCAN+U search for the lowest filling of the orbitals (39 atoms, 8 k-points, spin-polarised, light settings): 92 s on 4 vCPUs (Intel Xeon).", "r²SCAN+U relaxation, 7 runs (39 atoms, spin-polarised): from 3.0 min (96 k-points, 7 steps) to 12 min (200 k-points, 5 steps) on 16 vCPUs, summing to 52 min.", "r²SCAN+U single point with band energies, 2 runs (39 atoms, 200 k-points, spin-polarised): 7.6 min (bands at 51 k-points) and 22 min (bands at 294 k-points) on 16 vCPUs (Intel Xeon).", "Together these used 80 vCPU-hours."]}}